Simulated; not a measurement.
{"formula": "BaAgSb", "space_group": "P6_3/mmc", "property": "Raman spectrum", "method": {"name": "harmonic modes at Γ, from force constants by displacements in r²SCAN+rVV10, and Born charges and Raman tensors by perturbation theory in r²SCAN, with Placzek's formula for a powder's areas at 532 nm and 300 K, off resonance", "program": "The DFT code, with our own scripts for the modes, their symmetries and their areas", "known_error": "In our tests on 40 insulators, half of 110 measured Raman lines were met within 1.4%, and nine in ten within 7%."}, "notes": ["Strongest means of largest area. Widths aren't calculated, and a narrow line may stand taller.", "Only a few kinds of bond are examined in naming a mode's motion, so it may also stretch others.", "The values leave out spin–orbit coupling.", "The remaining notes are on the crystal's structure and ground state.", "With spin–orbit coupling a gap in r²SCAN+rVV10 is usually too narrow, so it needn't be nearer the real one than the gap without."], "caution": "Some of these results are doubtful; see the notes after them.", "values": {"lines_allowed_by_symmetry": 2, "strongest_line_cm-1": null, "strongest_line_percent_of_area": null, "strongest_line_efficiency_1e-9_per_cm_per_sr": null, "total_efficiency_1e-9_per_cm_per_sr": null, "lines": [{"frequency_cm-1": 58, "symmetry": "E2g", "area_percent_of_strongest": null, "kinetic_energy_and_motion": "Ag 56%, Sb 44%"}, {"frequency_cm-1": 147, "symmetry": "E2g", "area_percent_of_strongest": null, "kinetic_energy_and_motion": "Sb 56%, Ag 44%; stretches Ag–Sb"}], "optical_modes_by_where_symmetry_allows_them": {"Raman": "2E2g", "infrared": "2A2u + 2E1u", "neither Raman nor infrared": "2B1g + B2u + E2u"}, "mean_electronic_permittivity": 12.52}, "structure": {"cell": {"a": 4.843, "c": 9.202}, "sites": [["Ba", "2a", 0, 0, 0], ["Ag", "2c", "1/3", "2/3", 0.25], ["Sb", "2d", "1/3", "2/3", 0.75]], "relaxed_in": "r²SCAN+rVV10", "starting_structure": "a calculated one from the Materials Project"}, "ground_state": {"method": "r²SCAN+rVV10", "program": "dft", "energy_above_hull_meV_per_atom": 0, "magnetic_order": "none"}, "notes_on_the_results": {"notes": ["In r²SCAN+rVV10 the crystal has almost no gap, so any laser would be in resonance. So the lines' areas are unsettled, and nothing that rests on them counts as a value.", "By the unsettled areas, the line of largest area, at 147 cm⁻¹ and of symmetry E2g, has an efficiency of 2698 × 10⁻⁹ per cm and steradian, and 100% of the area of all the lines. Together, they have 2699 × 10⁻⁹ per cm and steradian.", "With a least direct gap of only 0.78 eV in r²SCAN+rVV10, the Raman strengths are rough, and in our test a gap of 1.2 eV gave ZnO the wrong strongest line. They grow fast as a gap narrows, so any error in the gap shows in them, and a laser of 2.33 eV that is near the real gap, or above it, gives other strengths, by resonance.", "A separate calculation of its harmonic spectrum, by frozen waves, found no imaginary mode at its own wavevectors.", "The remaining notes are on the crystal's structure and ground state.", "In r²SCAN+rVV10, a gap as narrow as this crystal's is often half the real one, or less."]}, "run_times": {"this_property": ["r²SCAN+rVV10 finite-difference Γ-point phonons with their ground state (6 atoms, 256 k-points): 33 s on 16 vCPUs (AMD EPYC).", "r²SCAN DFPT permittivity and Born charges with their ground state (6 atoms, 256 k-points, further k-points of its own for the field's response): 36 s on 16 vCPUs (AMD EPYC).", "r²SCAN DFPT Raman tensors and χ⁽²⁾ with their ground state (6 atoms, 75 k-points, 1,183-point k-mesh for the density and further k-points of its own for the field's response): 7.7 min on 16 vCPUs (AMD EPYC).", "Together these used 2.4 vCPU-hours."]}}